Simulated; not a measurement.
{"formula": "Na2CaCoO4", "space_group": "I-4", "property": "electric field gradients and quadrupole couplings", "method": {"name": "r²SCAN+U (U = 2.3 eV on Co)", "program": "dft", "known_error": "In our tests on 74 crystals, none a known magnet or with a U, 83 quadrupole couplings lay typically 10% from the measured ones, but small ones can be far off, and in four salts with nearly degenerate d orbitals Fe's Mössbauer splittings were mostly 1.6 to 3 times too large."}, "notes": ["The gradients are for atoms at rest. Vzz is the tensor's principal value of largest size. A coupling is the size of eQVzz/h, for the isotope's tabulated quadrupole moment Q (Stone, IAEA, INDC(NDS)-0833, 2021). A site's number counts its element's sites in the structure's order.", "The gradients are those of the magnetic state, whose order, uneven filling of the orbitals or slight distortion can give a site a gradient or an asymmetry that the structure's symmetry forbids. Where it makes a site's atoms differ, the largest is given. An NQR line leaves out the hyperfine field of that order, which would split it.", "The remaining notes are on the crystal's structure and ground state.", "In our tests on oxides, the gap in r²SCAN with a U missed measured ones by 0.5 eV on average, and was about as often too wide as too narrow.", "r²SCAN+U can choose the wrong magnetic order, or give one to a crystal that really has none."], "caution": "The crystal's structure or ground state is in some doubt; see the notes after the results.", "values": {"sites": {"Na1": {"Vzz_1e21_V_per_m2": 0.59, "asymmetry": 0.01, "Vzz_axis": "along c", "isotope": "23Na", "quadrupole_coupling_size_MHz": 1.49, "highest_NQR_line_MHz": 0.747}, "Na2": {"Vzz_1e21_V_per_m2": 2.86, "asymmetry": 0.0, "Vzz_axis": "along c", "isotope": "23Na", "quadrupole_coupling_size_MHz": 7.19, "highest_NQR_line_MHz": 3.59}, "Ca": {"Vzz_1e21_V_per_m2": 1.09, "asymmetry": 0.01, "isotope": "43Ca", "quadrupole_coupling_size_MHz": 1.08, "highest_NQR_line_MHz": 0.231}, "Co": {"Vzz_1e21_V_per_m2": -5.16, "asymmetry": 0.0, "isotope": "59Co", "quadrupole_coupling_size_MHz": 52.4, "highest_NQR_line_MHz": 11.2}, "O": {"Vzz_1e21_V_per_m2": 8.14, "asymmetry": 0.64, "isotope": "17O", "quadrupole_coupling_size_MHz": 5.04, "highest_NQR_line_MHz": 1.42}}}, "structure": {"cell": {"a": 5.578, "c": 6.525}, "sites": [["Na", "2a", 0, 0, 0], ["Na", "2c", 0, 0.5, 0.25], ["Ca", "2b", 0, 0, 0.5], ["Co", "2d", 0, 0.5, 0.75], ["O", "8g", 0.2172, 0.2803, 0.684]], "relaxed_in": "r²SCAN+U (U = 2.3 eV on Co)", "starting_structure": "a calculated one from the Alexandria database"}, "ground_state": {"method": "r²SCAN+U", "program": "dft", "energy_above_hull_meV_per_atom": 95, "magnetic_order": "antiferromagnetic"}, "notes_on_the_results": {"notes": ["The remaining notes are on the crystal's structure and ground state.", "The electrons with a U may settle in several states, and this is the lowest that a search found in this cell."]}, "run_times": {"this_property": ["r²SCAN+U single point with electric field gradients (32 atoms, 128 k-points, spin-polarised): 26 s on 16 vCPUs (AMD EPYC)."]}}